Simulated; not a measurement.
{"formula": "YBiO4", "space_group": "P2_1/c", "property": "elastic stiffness", "method": {"name": "r²SCAN, from the stresses under strains of about 1% with the atoms relaxed, at 0 K", "program": "dft", "known_error": "In our tests of r²SCAN on semiconductors and insulators without moments, the bulk modulus was typically 6% from the measured one (167 crystals), and the shear modulus 4%, mostly too high (57)."}, "notes": ["The constants are the independent ones, in Voigt's notation, with x along a and y in the plane of a and b.", "The first three moduli are a polycrystal's, as Hill's means of Reuss's and Voigt's bounds, and they give the sound speeds and the Debye temperature. The hydrostatic bulk modulus is a single crystal's, in the limit of zero pressure. The minimum conductivity is Cahill's estimate of what vibrations alone would carry in the same solid fully disordered, at high temperature, and isn't the crystal's.", "An elastically stable crystal can still have unstable vibrations.", "The values leave out spin–orbit coupling.", "The remaining notes are on the crystal's structure and ground state.", "The gap in r²SCAN is typically 20 to 30% too narrow, by our tests."], "structure": {"cell": {"a": 7.716, "b": 5.446, "c": 7.712, "beta": 96.36}, "sites": [["Y", "4e", 0.1343, 0.2315, 0.3858], ["Bi", "4e", 0.3389, 0.7275, 0.1795], ["O", "4e", 0.1085, 0.5074, 0.1663], ["O", "4e", 0.1623, 0.0037, 0.112], ["O", "4e", 0.3296, 0.5941, 0.9249], ["O", "4e", 0.419, 0.0986, 0.8215]], "relaxed_in": "r²SCAN", "starting_structure": "a calculated one from the Alexandria database"}, "values": {"bulk_modulus_GPa": 126, "shear_modulus_GPa": 57.0, "young_modulus_GPa": 149, "poisson_ratio": 0.3, "elastically_stable": true, "elastic_constants_GPa": {"C11": 202, "C12": 78.4, "C13": 76.0, "C22": 262, "C23": 81.7, "C33": 245, "C44": 72.2, "C55": 61.8, "C66": 25.0, "C15": 29.5, "C25": 23.5, "C35": 10.4, "C46": 5.8}, "density_g_per_cm3": 7.46, "hydrostatic_bulk_modulus_GPa": 121, "bulk_modulus_bounds_GPa": [121, 131], "shear_modulus_bounds_GPa": [50.8, 63.3], "universal_anisotropy_index": 1.3, "bulk_over_shear_modulus": 2.22, "young_moduli_along_x_y_z_GPa": [158, 216, 204], "linear_compressibilities_along_x_y_z_per_TPa": [3.63, 2.27, 2.33], "longitudinal_sound_speed_km_per_s": 5.21, "transverse_sound_speed_km_per_s": 2.76, "mean_sound_speed_km_per_s": 3.09, "debye_temperature_K": 387, "minimum_lattice_thermal_conductivity_W_per_m_K": 1.1}, "ground_state": {"method": "r²SCAN", "program": "dft", "energy_above_hull_meV_per_atom": 0, "magnetic_order": "none"}, "run_times": {"this_property": ["r²SCAN relaxation in a fixed cell for the elastic constants, 9 runs (24 atoms, 54 k-points): from 9 s (3 steps) to 33 s (5 steps) on 16 vCPUs, summing to 3.2 min."]}}